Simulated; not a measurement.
{"title": "On HfF₄(100), one Hf atom takes 1 N₂H₄", "sort": "ligand addition", "process": "A model of a step in thermal atomic layer etching. Materials and reagents are varied systematically, so this pair needn't be a known or workable etch.", "surface": "HfF₄(100). The reacting atom is one of the top Hf atoms, chosen for its low coordination. It starts with 6 F as neighbours, of which 1 F is terminal.", "notation": "Each energy is that of its equation's right side less the left, so it's negative where energy is released. What isn't in square brackets is a gas.", "series": [{"series": "On fluorides and fluorinated surfaces, a metal atom takes 1 N₂H₄", "what_changes": "the surface", "here": "HfF₄(100)"}, {"series": "On HfF₄(100), one Hf atom takes 1 of a neutral base", "what_changes": "the ligand", "here": "N₂H₄"}, {"series": "On HfF₄(100), one Hf atom takes one N₂H₄ after another", "what_changes": "their number", "here": 1}], "method": {"slab": "The slab was cut from the crystal, at r²SCAN+rVV10's lattice, as a stoichiometric and nonpolar one whose ending the learned potential PET-MAD chose. Both its sides were relaxed in r²SCAN+rVV10 before its lowest atoms were held. For this record DFT relaxed all but the 54 held atoms of the slab's 160 (Hf₃₂F₁₂₈), in a periodic cell of 12.51 by 12.51 Å at 104° (1.52 nm²) that is 32.5 Å high.", "dft": "Plane-wave PAW DFT in our DFT code, with a cutoff of 570 eV (around which the plane waves fade out), the Γ point alone, Gaussian smearing of 0.02 eV and a dipole correction. Each gas is one molecule in a box, at the same cutoff. Structures were converged on r²SCAN+rVV10's own forces, to 0.03 eV/Å unless a doubt says otherwise, by our optimiser, in which a learned potential only chooses the next point. Each energy is then a single point with a search for lower electronic states, magnetic ones included. The values in HSE06-D3(BJ), rev-vdW-DF2, RPBE and ωB97M-V are such single points on r²SCAN+rVV10's structures, and not those methods' own minima or saddles. RPBE has no dispersion term, so can put a state that dispersion binds, as it does a large adsorbed molecule, far too high.", "search": "Each changed surface was searched with the potential PET-MAD-S 1.6, learned from r²SCAN without spin, with D3(BJ) added, in 192 to 480 relaxations from random starts, short hot dynamics, ligands placed anew and hops of anions. Only forms in which every ligand is whole and bonded to the reacting atom, and no other metal atom has moved by over 1.6 Å, were counted. Those counts include a deeper search, from new starts and with more moves of anions, for the surface without its Hf atom and 4 F. The vacancy was also searched without the limit on moves, which gained 0.1 eV at most. Molecules' shapes and spins were searched with the learned potential OrbMol-v2. DFT relaxed the lowest one or few of each, and its own lowest is given. A lower form may exist.", "crystal": "The bulk crystal is HfF₄ in the space group C2/c, relaxed in r²SCAN+rVV10, with a 3×3×4 mesh of k-points."}, "known_errors": ["This sort of step hasn't been checked against measurements on surfaces.", "A search with twice the effort and another seed led DFT to a form of one of the changed surfaces over 0.1 eV lower in 11 of 46 repeated cases (by up to 1.33 eV). Those repeats were made without any deeper search. On halides, slabs with 1.5 to 2.1 times the atoms changed 12 cases' energies by 0.076 eV on average (2.1% of their mean size), and by at most 0.22. VASP, on the same structures and where it found the same total moments, changed 26 cases' energies by 0.035 eV on average (1.3% of their mean size), and by at most 0.18. A finer k-mesh changed 24 cases' energies by 0.007 eV on average (0.2% of their mean size), and by at most 0.08.", "With two or more ligands on the atom, one search alone can miss a far lower form. ", "Molecules and crystals passed our check of the changes between like cases, against measured or tabulated enthalpies, which include the vibrations that these energies lack. r²SCAN+rVV10's mean errors, with their shares of the enthalpies' mean size, were 0.17 eV (5%) for 19 sublimations of halides, 0.10 eV (9%) for 13 gaseous dimers and adducts, 0.31 eV (33%) for 9 gas reactions that each exchange two to four F for Cl (half of it from InF₃ alone) and 0.33 eV (35%) for 4 reactions that form gaseous acetylacetonates. In the first two groups its values mostly lie above the enthalpies. On r²SCAN+rVV10's structures the four shares were 4, 8, 50 and 52% in HSE06-D3(BJ); 11, 10, 39 and 46% in rev-vdW-DF2; 43, 42, 41 and 53% in RPBE; 4, 5, 35 and 24% in ωB97M-V.", "Energies are electronic ones, extrapolated to no smearing, with no zero-point, thermal or entropy terms and no spin–orbit coupling. They hold for this slab and coverage, and the slab's size wasn't varied for this case.", "These are differences between minima. No barrier was calculated, nor any decomposition of the ligands, and each gas is the one written molecule, though some would condense or form larger ones."], "values": [{"quantity": "energy to take up the last ligand", "definition": "[the starting surface] + N₂H₄ → [the surface with 1 N₂H₄ on its Hf atom]", "eV": {"r²SCAN+rVV10": -2.09, "HSE06-D3(BJ)": -1.82, "rev-vdW-DF2": -1.77, "RPBE": -0.68, "ωB97M-V": -2.06}, "agreement": "The 4 methods with dispersion agree on the sign, and span 0.32 eV, or 15% of r²SCAN+rVV10's value. RPBE, without dispersion, has the same sign as r²SCAN+rVV10."}, {"quantity": "energy for the atom to leave with its ligands", "definition": "[the surface with 1 N₂H₄ on its Hf atom] → [the surface without its Hf atom and 4 F] + HfF₄(N₂H₄)", "eV": {"r²SCAN+rVV10": 4.57, "HSE06-D3(BJ)": 4.02, "rev-vdW-DF2": 3.46, "RPBE": 0.81, "ωB97M-V": 4.63}, "agreement": "The 4 methods with dispersion agree on the sign, and span 1.17 eV, or 26% of r²SCAN+rVV10's value. RPBE, without dispersion, has the same sign as r²SCAN+rVV10."}, {"quantity": "energy for the atom to leave as its plain halide", "definition": "[the starting surface] → [the surface without its Hf atom and 4 F] + HfF₄", "eV": {"r²SCAN+rVV10": 3.65, "HSE06-D3(BJ)": 3.23, "rev-vdW-DF2": 2.69, "RPBE": 0.81, "ωB97M-V": 3.69}, "agreement": "The 4 methods with dispersion agree on the sign, and span 1.00 eV, or 27% of r²SCAN+rVV10's value. RPBE, without dispersion, has the same sign as r²SCAN+rVV10."}, {"quantity": "energy of the whole removal from this site", "definition": "[the starting surface] + N₂H₄ → [the surface without its Hf atom and 4 F] + HfF₄(N₂H₄)", "eV": {"r²SCAN+rVV10": 2.48, "HSE06-D3(BJ)": 2.19, "rev-vdW-DF2": 1.69, "RPBE": 0.13, "ωB97M-V": 2.57}, "agreement": "The 4 methods with dispersion agree on the sign, and span 0.88 eV, or 35% of r²SCAN+rVV10's value. RPBE, without dispersion, has the same sign as r²SCAN+rVV10."}, {"quantity": "energy of the whole removal from the bulk crystal", "definition": "[one Hf atom's share of the bulk crystal] + N₂H₄ → HfF₄(N₂H₄)", "eV": {"r²SCAN+rVV10": 1.56, "HSE06-D3(BJ)": 1.35, "rev-vdW-DF2": 0.98, "RPBE": -0.19, "ωB97M-V": 1.66}, "agreement": "The 4 methods with dispersion agree on the sign, and span 0.68 eV, or 44% of r²SCAN+rVV10's value. RPBE, without dispersion, has the opposite sign to r²SCAN+rVV10."}], "states": {"about": "All of these are r²SCAN+rVV10's, unless a key names another method. An atom's number is its place in the cell, and a bonded neighbour is any atom within about 1.3 times the sum of the covalent radii. A slab's gap and edges are those of the whole thin slab at its k-points, surface states and underside included, so they aren't the material's own. Where a molecule has no bound empty level, its LUMO is a state of its box. The dipole is the whole cell's, and is positive where its positive end is on top. Numbers differ from state to state. Positions are those of the reacting atom, its ligands and their bonded neighbours, or of the atoms around a vacancy, with the vacuum along +z.", "each": [{"state": "the starting surface", "formula": "Hf₃₂F₁₂₈", "bonded_neighbours_Å": {"Hf30": "F148 1.87, F128 2.01, F134 2.02, F117 2.02, F139 2.04, F109 2.11"}, "bonds_that_tie_it_to_the_surface_Å": {"Hf30": [2.01, 2.02, 2.02, 2.04, 2.11]}, "bader_charges_e": {"Hf30": 2.91}, "gap_eV": {"r²SCAN+rVV10": 6.05, "HSE06-D3(BJ)": 7.61}, "band_edges_from_the_vacuum_eV": {"r²SCAN+rVV10": {"highest_filled": -10.83, "lowest_empty": -4.78}, "HSE06-D3(BJ)": {"highest_filled": -11.99, "lowest_empty": -4.38}}, "dipole_e_Å": 0.0, "positions_Å": "Hf30 4.20 6.51 17.83; F109 5.38 6.00 16.17; F117 4.10 4.52 18.15; F128 5.95 7.34 18.35; F134 3.69 8.34 17.14; F139 2.76 6.08 16.46; F148 3.32 6.80 19.46"}, {"state": "the surface with 1 N₂H₄ on its Hf atom", "formula": "Hf₃₂N₂H₄F₁₂₈", "other_starts_relaxed_by_dft_lie_higher_by_eV": [0.0, 0.32, 0.35], "bonded_neighbours_Å": {"Hf30": "F148 1.90, F134 2.03, F117 2.05, F128 2.06, F109 2.09, F139 2.10, N161 2.47"}, "bonds_that_tie_it_to_the_surface_Å": {"Hf30": [2.03, 2.05, 2.06, 2.09, 2.1]}, "ligands'_bonds_to_metal_atoms_Å": ["N₂H₄: N161–Hf30 2.47, N162–Hf32 2.56"], "rise_from_its_starting_place_Å": 0.06, "bader_charges_e": {"Hf30": 2.9, "N161": -0.79, "sum over the ligands": 0.18}, "gap_eV": {"r²SCAN+rVV10": 5.19, "HSE06-D3(BJ)": 6.52}, "band_edges_from_the_vacuum_eV": {"r²SCAN+rVV10": {"highest_filled": -9.38, "lowest_empty": -4.19}, "HSE06-D3(BJ)": {"highest_filled": -10.29, "lowest_empty": -3.77}}, "dipole_e_Å": 0.49, "positions_Å": "Hf30 4.16 6.55 17.89; Hf32 -0.86 8.02 17.07; F109 5.37 5.97 16.29; F117 3.95 4.53 18.10; F128 5.88 7.67 18.10; F134 3.62 8.35 17.12; F139 2.74 6.07 16.42; F148 4.39 6.50 19.77; N161 2.00 7.00 18.99; N162 0.65 6.62 18.59; H163 1.98 8.01 19.13; H164 2.20 6.59 19.90; H165 0.72 5.64 18.33; H166 0.06 6.64 19.43"}, {"state": "N₂H₄", "formula": "N₂H₄", "other_starts_relaxed_by_dft_lie_higher_by_eV": [0.12], "bader_charges_e": {"N1": -0.69}}, {"state": "the surface without its Hf atom and 4 F", "formula": "Hf₃₁F₁₂₄", "other_starts_relaxed_by_dft_lie_higher_by_eV": [0.05, 0.13, 0.31], "bonded_neighbours_Å": {"F136": "Hf30 1.91", "F115": "Hf24 1.88", "Hf21": "F126 1.88, F138 1.89, F108 2.01, F109 2.11, F125 2.13, F112 2.14", "Hf24": "F115 1.88, F140 1.89, F141 2.03, F116 2.07, F121 2.11, F130 2.13", "Hf29": "F143 1.86, F129 2.03, F123 2.05, F128 2.06, F127 2.06, F137 2.08", "Hf22": "F52 2.02, F50 2.03, F112 2.04, F53 2.04, F45 2.08, F118 2.08, F111 2.09", "F126": "Hf21 1.88", "Hf25": "F139 1.88, F131 1.91, F122 2.13, F141 2.14, F117 2.15, F114 2.16, F108 2.20"}, "gap_eV": {"r²SCAN+rVV10": 5.8, "HSE06-D3(BJ)": 7.39}, "dipole_e_Å": -0.1, "positions_Å": "Hf21 -1.84 -3.47 17.81; Hf22 -2.16 -6.42 15.01; Hf24 2.93 2.53 17.92; Hf25 -0.41 0.39 17.89; Hf29 2.57 10.26 16.90; F115 2.97 4.06 19.01; F126 -1.27 -4.56 19.22; F136 2.88 6.15 16.21"}, {"state": "HfF₄(N₂H₄)", "formula": "HfN₂H₄F₄", "bonded_neighbours_Å": {"Hf1": "F4 1.91, F2 1.91, F5 1.91, F3 1.91, N6 2.38"}, "bader_charges_e": {"Hf1": 2.78, "F2": -0.72, "F3": -0.72, "F4": -0.72, "F5": -0.72, "N6": -0.78}, "homo_lumo_gap_eV": {"r²SCAN+rVV10": 5.99, "HSE06-D3(BJ)": 6.63}, "positions_Å": "Hf1 7.59 7.39 8.16; F2 6.32 6.19 8.92; F3 8.68 6.18 7.16; F4 6.43 8.54 7.17; F5 8.39 8.10 9.75; N6 9.21 8.88 7.24; N7 10.58 8.55 7.64; H8 9.07 9.85 7.51; H9 9.22 8.89 6.23; H10 10.70 7.57 7.37; H11 10.55 8.53 8.66"}, {"state": "HfF₄", "formula": "HfF₄", "bonded_neighbours_Å": {"Hf1": "F5 1.89, F2 1.89, F4 1.89, F3 1.89"}, "bader_charges_e": {"Hf1": 2.78, "F5": -0.69}}]}, "run_times": ["r²SCAN+rVV10 relaxation in our DFT code, with the learned potential PET-MAD choosing the steps, 13 runs (155 to 166 atoms): 59 to 244 s each on 16 vCPUs (AMD EPYC, Intel Xeon).", "r²SCAN+rVV10 single point in our DFT code, with a search for lower electronic states, 13 runs (155 to 166 atoms): 144 to 446 s each on 16 vCPUs (AMD EPYC, AMD EPYC 9755, Intel Xeon, Intel Xeon 6975P-C).", "search for low forms with the learned potential PET-MAD and D3(BJ), 3 runs (155 to 166 atoms): 2,435 to 5,680 s each on 16 vCPUs (AMD EPYC, Intel Xeon).", "search for low forms with the learned potential PET-MAD and D3(BJ), 3 runs (155 to 160 atoms): 2,916 to 3,122 s each on 32 vCPUs (AMD EPYC).", "rev-vdW-DF2 single point in our DFT code, with a search for lower electronic states, 4 runs (155 to 166 atoms): 68 to 225 s each on 16 vCPUs (AMD EPYC, AMD EPYC 9755).", "RPBE single point in our DFT code, with a search for lower electronic states, 4 runs (155 to 166 atoms): 55 to 134 s each on 16 vCPUs (AMD EPYC, AMD EPYC 9755).", "HSE06-D3(BJ) single point in our DFT code, with a search for lower electronic states, 2 runs (155 to 160 atoms): 26 to 29 s each on one H200.", "ωB97M-V single point in our DFT code, with a search for lower electronic states, 2 runs (155 to 160 atoms): 72 to 75 s each on one H200.", "HSE06-D3(BJ) single point in our DFT code, with a search for lower electronic states, 2 runs (155 to 166 atoms): 26 s each on one H100.", "ωB97M-V single point in our DFT code, with a search for lower electronic states, 2 runs (155 to 166 atoms): 77 to 80 s each on one H100.", "search for a molecule's low forms with the learned potential OrbMol-v2, 3 runs (5 to 11 atoms): 16 to 26 s each on 8 vCPUs (AMD EPYC, Intel Xeon).", "r²SCAN+rVV10 relaxation of a molecule in our DFT code, with the learned potential OrbMol-v2 choosing the steps, 4 runs (5 to 11 atoms): 21 to 35 s each on 16 vCPUs (AMD EPYC, Intel Xeon).", "r²SCAN+rVV10 single point of a molecule in our DFT code, with a search for lower electronic states, 4 runs (5 to 11 atoms): 27 to 87 s each on 8 vCPUs (AMD EPYC, AMD EPYC 9755).", "rev-vdW-DF2 single point of a molecule in our DFT code, with a search for lower electronic states, 3 runs (5 to 11 atoms): 22 to 45 s each on 8 vCPUs (AMD EPYC, AMD EPYC 9755).", "RPBE single point of a molecule in our DFT code, with a search for lower electronic states, 3 runs (5 to 11 atoms): 11 to 50 s each on 8 vCPUs (AMD EPYC, Intel Xeon).", "HSE06-D3(BJ) single point of a molecule in our DFT code, with a search for lower electronic states (6 atoms): 21 s on 8 vCPUs (AMD EPYC).", "ωB97M-V single point of a molecule in our DFT code, with a search for lower electronic states (6 atoms): 74 s on 8 vCPUs (AMD EPYC).", "HSE06-D3(BJ) single point of a molecule in our DFT code, with a search for lower electronic states (11 atoms): 10 s on one H100.", "ωB97M-V single point of a molecule in our DFT code, with a search for lower electronic states, 2 runs (5 to 11 atoms): 17 to 22 s each on one H100.", "HSE06-D3(BJ) single point of a molecule in our DFT code, with a search for lower electronic states (5 atoms): 11 s on one H200.", "r²SCAN+rVV10 single point of the bulk crystal in our DFT code, with a search for lower electronic states (30 atoms): 32 s on 16 vCPUs (AMD EPYC).", "rev-vdW-DF2 single point of the bulk crystal in our DFT code, with a search for lower electronic states (30 atoms): 13 s on 16 vCPUs (AMD EPYC).", "RPBE single point of the bulk crystal in our DFT code, with a search for lower electronic states (30 atoms): 12 s on 16 vCPUs (AMD EPYC).", "HSE06-D3(BJ) single point of the bulk crystal in our DFT code, with a search for lower electronic states (30 atoms): 26 s on one H200.", "ωB97M-V single point of the bulk crystal in our DFT code, with a search for lower electronic states (30 atoms): 43 s on one H200."]}